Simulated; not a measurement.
{"formula": "Ni6SnTeSe", "space_group": "I4mm", "property": "magnetic ground state among collinear orders", "method": {"name": "r²SCAN", "program": "dft", "known_error": "On metals of V to Ni other than oxides and halides in our tests, it told rightly whether a magnet has a net moment or is an antiferromagnet in 82 of 96, made strong magnets' net moments 14% too large on average, and gave moments to 13 of 22 that have no magnetic order. Its competing phases and elements may have used any of our builds. Put on one zero, their energies agreed within 0.13 meV per atom in nine of ten, but about one magnetic run in fifty ended in another state."}, "notes": ["The moments are spins alone, and a site's is that within a sphere whose radius is about 0.4 of its atom's shortest bond.", "A label such as Ni1 counts that element's sites, in the structure's order.", "The values with spin–orbit coupling rest on a further run, with no atom moved and the spins started along c. All the others leave it out.", "The polarisation is averaged over about 0.1 eV.", "Moments that are too large can reverse the polarisation's sign, as they do in iron.", "In our tests r²SCAN made most magnetic metals' net moments too large, a few by over half. A weak moment can be several times too large, and even a large one may not be real."], "caution": "Some of these results are doubtful; see the notes after them.", "values": {"magnetic_order": "ferromagnetic", "kind_of_order_is_decided_in_this_method": false, "net_moment_μB_per_formula_unit": 0.26, "magnetisation_T": 0.024, "site_moments_μB": {"Ni1": -0.05, "Ni3": 0.24, "Ni4": -0.1, "Se": 0.03}, "spin_polarisation_at_fermi_level_percent": 19, "with_spin_orbit": {"sizes_of_spin_moments_μB": {"Ni": {"from": 0.0, "to": 0.28}}, "net_spin_moment_μB_per_formula_unit": 0.61}, "without_it_on_the_same_k_points": {"sizes_of_spin_moments_μB": {"Ni": {"from": 0.0, "to": 0.28}}, "net_spin_moment_μB_per_formula_unit": 0.61}, "list_of_orders": [{"order": "parallel spins", "energy_meV_per_magnetic_atom": 0}, {"order": "spins opposed in all of the Ni3–Ni3 pairs at 9.28 Å", "energy_meV_per_magnetic_atom": 1.6}, {"order": "no moments", "energy_meV_per_magnetic_atom": 4.2}]}, "structure": {"cell": {"a": 3.734, "c": 18.562}, "sites": [["Ni", "2a", 0, 0, 0], ["Ni", "2a", 0, 0, 0.2975], ["Ni", "4b", 0, 0.5, 0.0977], ["Ni", "4b", 0, 0.5, 0.4012], ["Sn", "2a", 0, 0, 0.4985], ["Te", "2a", 0, 0, 0.808], ["Se", "2a", 0, 0, 0.172]], "relaxed_in": "r²SCAN", "starting_structure": "a calculated one, made by putting other elements into a structure from the Materials Project or the Crystallography Open Database and relaxing it with the learned potential PET-OMat"}, "ground_state": {"method": "r²SCAN", "program": "dft", "energy_above_hull_meV_per_atom": 28}, "notes_on_the_results": {"notes": ["By their coarse meshes of k-points, the list's energies can be several meV off.", "The magnetic order is undecided, since the lowest states are too close to rank with confidence. The values are for one of them. DFT often gives a metal weak moments that the real one lacks, so this one's may not be real.", "No state is clearly lower than this one, of those found from ten collinear starts. The list's distances and energies, per magnetic atom, are from rougher runs with fewer k-points, on the structure relaxed from parallel spins. With the full k-points, and relaxed only where that promised a gain, the best other state lies 0.2 meV per magnetic atom lower. That is so slight that parallel spins are shown by convention. The atoms that count as magnetic here are 1/3 of the Ni.", "Its states at the Fermi level have no value with spin–orbit coupling, since the ground state and the further runs with it and without it don't all have the same net moment, which may or may not be the coupling's doing."]}}